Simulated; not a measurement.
{"formula": "La2Pt5B", "space_group": "I4mm", "property": "relaxed structure and formation energy", "method": {"name": "r²SCAN", "program": "our DFT code", "known_error": "On alloys and other crystals with few anions or none in our tests, it missed measured formation enthalpies by 0.05 eV per atom and volumes by 1.5% on average. Its competing phases and elements may have used any of our builds. Put on one zero, their energies agreed within 0.13 meV per atom in nine of ten, but about one magnetic run in fifty ended in another state."}, "notes": ["A learned potential took the relaxation's first steps, and DFT finished it. No distortion of lower symmetry was looked for, except any that an order of spins or orbitals brings, so the crystal may be unstable against one.", "The values with spin–orbit coupling rest on a further run, with no atom moved. All the others leave it out. In our tests on six compounds, our DFT code and VASP differed by 0.01 eV per atom on average in the coupling's effect on the formation energy.", "The hull is built from a list of measured and predicted phases of these elements, in the same method. Most of those were relaxed by a learned potential and then loosely by DFT, which in a few left the potential's cell as it was.", "In our tests the cohesive energies of 22 transition metals missed by 0.4 eV per atom on average, and a compound carries its elements' errors in proportion.", "The states at the Fermi level are averaged over about 0.1 eV.", "A label such as Pt1 counts that element's sites, in the structure's order.", "The formation energy is relative to double hcp La, fcc Pt and α-rhombohedral B.", "Our list of phases has no other structure of this formula, so none was compared."], "values": {"formation_energy_eV_per_atom": -0.98, "energy_above_hull_meV_per_atom": 72, "cohesive_energy_eV_per_atom": 6.29, "band_gap_eV": 0.0, "states_at_fermi_level_per_eV_per_atom": 0.23, "unenhanced_sommerfeld_coefficient_mJ_per_K2_per_mol_of_atoms": 0.54, "density_g_per_cm3": 13.29, "volume_Å3_per_atom": 19.74, "magnetic_order": "none", "formation_energy_with_spin_orbit_eV_per_atom": -0.935, "band_gap_with_spin_orbit_eV": 0.0, "states_at_fermi_level_with_spin_orbit_per_eV_per_atom": 0.24, "dimensions_of_bonding": 3, "is_polar": true, "nearest_neighbours_Å": {"Pt–B": 2.14, "La–Pt": 2.93}, "neighbours": {"La": "10 Pt (2 at 2.93, 4 at 3.10 and 4 at 3.16 Å)", "Pt1": "1 B at 2.14 Å, 4 Pt at 2.78 Å and 4 La at 2.93 Å", "Pt2": "1 B at 2.16 Å, 5 Pt (1 at 2.78, 2 at 2.87 and 2 at 2.89 Å) and 4 La (2 at 3.10 and 2 at 3.16 Å)", "B": "5 Pt (1 at 2.14 and 4 at 2.16 Å) [BPt₅ square pyramid]"}, "lowest_mixture_of_other_formulas": [{"formula": "LaPt3B", "space_group": "P4mm", "share_of_atoms": 0.446, "formation_energy_eV_per_atom": -0.98, "structure_is_by_analogy": true}, {"formula": "La7Pt16", "space_group": "I-42m", "share_of_atoms": 0.411, "formation_energy_eV_per_atom": -1.148, "structure_is_by_analogy": true}, {"formula": "LaPt2B", "space_group": "P6_222", "share_of_atoms": 0.143, "formation_energy_eV_per_atom": -1.006, "structure_is_from": "the Materials Project"}], "energy_above_that_mixture_meV_per_atom": 72}, "structure": {"cell": {"a": 5.765, "c": 9.504}, "sites": [["La", "4b", 0, 0.5, 0], ["Pt", "2a", 0, 0, 0.0534], ["Pt", "8c", 0.2492, 0.2492, 0.2537], ["B", "2a", 0, 0, 0.8282]], "relaxed_in": "r²SCAN", "before_relaxation": {"source": "a calculated one from the Alexandria database", "space_group": "I4mm", "cell": {"a": 5.81, "c": 9.498}, "sites": [["La", "4b", 0, 0.5, 0], ["Pt", "2a", 0, 0, 0.0493], ["Pt", "8c", 0.2485, 0.2485, 0.2534], ["B", "2a", 0, 0, 0.8232]]}}, "notes_on_the_results": {"notes": ["No lower state came from starting with parallel spins."]}, "run_times": {"relaxation_and_ground_state": ["The learned potential PET-MAD, first guess at the structure, which DFT may not use (8 atoms): 13 s on 4 vCPUs (Intel Xeon).", "Our DFT code, r²SCAN single point, 5 runs (8 atoms): from 14 s (200 k-points, light settings) to 36 s (600 k-points) on 4 vCPUs (Intel Xeon), summing to 2.1 min.", "Our DFT code, r²SCAN relaxation (8 atoms, 245 k-points, 6 steps): 41 s on 4 vCPUs (Intel Xeon).", "Our DFT code, r²SCAN single point with band energies (8 atoms, 288 k-points, bands at 153 k-points): 62 s on 4 vCPUs (Intel Xeon).", "Our DFT code, r²SCAN single point with density of states (8 atoms, 5×5×5 k-mesh, 10×10×10 k-mesh for the density of states): 28 s on 4 vCPUs (Intel Xeon).", "Our DFT code, r²SCAN+SOC single point with density of states (8 atoms, 5×5×5 k-mesh, 10×10×10 k-mesh for the density of states): 51 s on 16 vCPUs (Intel Xeon).", "Together these used 32 vCPU-minutes."]}}